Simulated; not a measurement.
{"formula": "Y6ZnSi2S14", "space_group": "P3", "property": "band gap under pressure", "method": {"name": "r²SCAN, from cells of slightly less and more volume with the shape and atoms relaxed, at 0 K", "program": "dft", "known_error": "In our tests of r²SCAN on nine mostly stiff crystals without moments, the gap's dE/d ln V was on average 1.0 eV from the measured one and its dE/dP 7 meV per GPa, though a soft crystal's error per GPa can be many times that."}, "notes": ["The remaining notes are on the crystal's structure and ground state.", "The gap in r²SCAN is typically 20 to 30% too narrow, by our tests."], "values": {"gap_slope_with_pressure_meV_per_GPa": -38.9, "gap_slope_with_log_volume_eV": 2.71, "least_direct_gap_slope_with_log_volume_eV": 2.69, "hydrostatic_bulk_modulus_GPa": 69.8}, "structure": {"cell": {"a": 9.836, "c": 5.692}, "sites": [["Y", "3d", 0.1312, 0.3576, 0], ["Y", "3d", 0.3572, 0.2266, 0.5037], ["Zn", "1a", 0, 0, 0.2734], ["Si", "1b", "1/3", "2/3", 0.4114], ["Si", "1c", "2/3", "1/3", 0.9192], ["S", "1b", "1/3", "2/3", 0.7804], ["S", "1c", "2/3", "1/3", 0.2875], ["S", "3d", 0.092, 0.2501, 0.5287], ["S", "3d", 0.1059, 0.5828, 0.2637], ["S", "3d", 0.2481, 0.1545, 0.0473], ["S", "3d", 0.5231, 0.1061, 0.7703]], "relaxed_in": "r²SCAN", "starting_structure": "a calculated one from the Materials Project"}, "ground_state": {"method": "r²SCAN", "program": "dft", "energy_above_hull_meV_per_atom": 8, "band_gap_eV": 2.51, "magnetic_order": "none"}, "notes_on_the_results": {"notes": ["With 2% less and more volume (steps of 0.02 in ln V), and the shape and atoms relaxed, the pressure changes by +1.49 and −1.30 GPa, which is a bulk modulus of 69.8 GPa. Each 1% of volume changes a by 0.24% and c by 0.52%.", "The r²SCAN gap changes by −57 meV when squeezed and by +51 meV when stretched, so dE/d ln V is 2.71 eV and dE/dP is −38.9 meV per GPa.", "The least direct gap changes by −53 meV when squeezed and by +54 meV when stretched, so its dE/d ln V is 2.69 eV and its dE/dP is −38.5 meV per GPa."]}, "run_times": {"this_property": ["r²SCAN relaxation in a fixed cell, 7 runs (23 atoms, 112 k-points): from 19 s (3 steps) to 61 s (6 steps) on 16 vCPUs (AMD EPYC), summing to 4.3 min.", "r²SCAN single point with band energies, 3 runs (23 atoms, 24 k-points): from 12 s (bands at 29 k-points) to 16 s (bands at 30 k-points) on 16 vCPUs (AMD EPYC), summing to 43 s.", "Together these used 80 vCPU-minutes."]}}